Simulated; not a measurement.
{"material": "amorphous La₀.₆Ba₀.₄O₁.₃ on Ge", "family": "amorphous insulators on silicon, germanium and other cubic channels", "design": {"channel": "Ge", "host": "La", "guest": "Ba", "share": 0.4, "nitrogen": 0}, "what": "one cell of amorphous La₀.₆Ba₀.₄O₁.₃", "formula": "Ba16La24O52", "method": "Quenched from the melt with the learned potential PET-MAD, which also gave the vibrations, and relaxed with its cell in r²SCAN (our DFT code). The gap with vibrations is from one snapshot, so its difference from the gap at rest is noisy. A gap is at Γ. It passes over one filled level for every 20 anions, and up to as many empty ones that are spread over fewer than ten atoms. The optical permittivity is from r²SCAN in VASP.", "check_against_measurements": {"summary": "This method failed its check, against internal photoemission from one group on 12 channels and photoemission from seven groups on silicon. Between channels, a change in the insulator's conduction edge over the channel's valence edge was 0.68 eV off (root mean square), where 0.5 was allowed and predicting no change gives 0.70. A change of insulator was 0.69 eV off for electrons, against 0.64, and 0.87 for holes, against 0.92. Without silica, both were about twice as far off as predicting no change. Against internal photoemission, the conduction edges of insulators other than silica lay 0.5 eV too low on silicon, on average, and 0.5 eV too high on germanium. Barriers for holes were 0.7 eV too high on average, and Al₂O₃'s and HfO₂'s on silicon 0.9 to 2.3 eV too high. Nine of the alloy channels weren't compared, SiGe among them. The channel's gap, which the barrier for electrons subtracts, is unchecked, as are the density, the permittivity and the bonds.", "properties": {}}, "caveats": ["By our own rule, a cell is partly crystallised if its cations' strongest Bragg peak is over half a perfect crystal's. Glassy ones have 0.15 to 0.4 of it, and some lie between.", "The hybrid's gaps of these glasses can miss those of real films by about 2 eV either way. Silica's is 9.9 eV against a measured 8.9 (Afanas'ev and Stesmans, 2000)."], "quench_ps": 14.1, "partly_crystallised": false, "density_g_cm3": 5.441, "optical_permittivity_zz": 3.771, "gap_ev": {"r2scan": 2.949, "hse06": 3.869, "dielectric_dependent_pbe0": 4.721, "dielectric_dependent_pbe0_with_vibrations": 4.581}, "cations": {"Ba": {"anions_around": 5.188, "median_bond_angstrom": 2.653}, "La": {"anions_around": 5.542, "median_bond_angstrom": 2.422}}, "largest_force_left_ev_angstrom": 0.049, "structure_from_learned_potential": {"lattice_angstrom": [[12.484, 0.0, 0.0], [0.0, 12.484, 0.0], [0.0, 0.0, 12.484]], "sites_fractional": [["O", 0.3724, 0.2539, 0.6179], ["La", 0.7214, 0.3783, 0.8075], ["La", 0.0131, 0.7565, 0.0174], ["Ba", 0.9025, 0.4616, 0.601], ["O", 0.4763, 0.0331, 0.2573], ["Ba", 0.3834, 0.1609, 0.8054], ["La", 0.4508, 0.6819, 0.0631], ["La", 0.0767, 0.7322, 0.5264], ["O", 0.5401, 0.3372, 0.8226], ["La", 0.4968, 0.8805, 0.7897], ["O", 0.0319, 0.6344, 0.1584], ["O", 0.1215, 0.8703, 0.1268], ["O", 0.9667, 0.6004, 0.4581], ["Ba", 0.6368, 0.6083, 0.507], ["La", 0.7179, 0.0796, 0.7266], ["O", 0.3374, 0.7948, 0.1693], ["O", 0.7938, 0.421, 0.9927], ["O", 0.5334, 0.739, 0.6644], ["O", 0.212, 0.6271, 0.6216], ["La", 0.3694, 0.7588, 0.5406], ["Ba", 0.6741, 0.0958, 0.2928], ["O", 0.8664, 0.052, 0.3461], ["O", 0.1194, 0.0863, 0.6259], ["La", 0.438, 0.4062, 0.9586], ["O", 0.3975, 0.7317, 0.8929], ["O", 0.3244, 0.8748, 0.6963], ["O", 0.705, 0.9088, 0.8087], ["La", 0.3012, 0.9599, 0.2924], ["O", 0.7676, 0.2779, 0.2217], ["O", 0.2215, 0.7908, 0.4272], ["Ba", 0.9999, 0.2057, 0.7483], ["O", 0.6188, 0.1749, 0.4786], ["O", 0.4199, 0.8995, 0.4387], ["O", 0.661, 0.0992, 0.0806], ["O", 0.0077, 0.8175, 0.3544], ["La", 0.1132, 0.4711, 0.4351], ["La", 0.7312, 0.6081, 0.0265], ["O", 0.6143, 0.7517, 0.091], ["O", 0.4663, 0.4995, 0.6173], ["O", 0.4449, 0.9761, 0.949], ["La", 0.5219, 0.5873, 0.7701], ["La", 0.292, 0.4261, 0.6465], ["O", 0.7206, 0.7497, 0.3914], ["O", 0.7758, 0.5619, 0.2003], ["La", 0.8649, 0.7121, 0.2925], ["Ba", 0.5536, 0.8184, 0.3022], ["La", 0.9677, 0.4827, 0.9258], ["O", 0.1464, 0.0499, 0.3415], ["O", 0.4667, 0.6639, 0.4051], ["La", 0.8068, 0.2105, 0.0447], ["Ba", 0.8119, 0.7513, 0.7404], ["La", 0.2347, 0.6669, 0.8122], ["O", 0.5318, 0.0478, 0.7126], ["Ba", 0.8278, 0.2325, 0.4534], ["Ba", 0.4561, 0.0694, 0.5294], ["Ba", 0.1832, 0.2065, 0.4803], ["O", 0.5655, 0.5521, 0.962], ["O", 0.1983, 0.0587, 0.8793], ["La", 0.4644, 0.1006, 0.0845], ["O", 0.951, 0.1085, 0.0819], ["Ba", 0.9271, 0.4159, 0.2099], ["La", 0.1569, 0.9454, 0.7378], ["La", 0.9874, 0.9858, 0.224], ["La", 0.3918, 0.5111, 0.3419], ["Ba", 0.152, 0.1774, 0.0429], ["Ba", 0.6317, 0.4206, 0.2111], ["Ba", 0.1961, 0.4999, 0.0973], ["O", 0.865, 0.1147, 0.6239], ["O", 0.7851, 0.194, 0.8523], ["O", 0.727, 0.3578, 0.6134], ["Ba", 0.9777, 0.9883, 0.5038], ["O", 0.3668, 0.2473, 0.0059], ["O", 0.1472, 0.8183, 0.8864], ["La", 0.2687, 0.9072, 0.0023], ["O", 0.9996, 0.3428, 0.3879], ["O", 0.0509, 0.3686, 0.0448], ["O", 0.8707, 0.6712, 0.9215], ["O", 0.2893, 0.4083, 0.455], ["Ba", 0.7231, 0.914, 0.0185], ["O", 0.0038, 0.8362, 0.6551], ["O", 0.876, 0.8373, 0.1377], ["O", 0.9209, 0.3932, 0.7819], ["O", 0.5617, 0.4332, 0.3953], ["La", 0.5501, 0.3337, 0.5533], ["O", 0.4146, 0.5049, 0.1419], ["O", 0.2104, 0.5559, 0.2952], ["La", 0.1624, 0.7366, 0.2586], ["O", 0.1091, 0.374, 0.6055], ["O", 0.2888, 0.044, 0.1238], ["O", 0.7074, 0.5674, 0.7457], ["O", 0.3353, 0.4984, 0.8325], ["O", 0.117, 0.5963, 0.9334]]}, "structure_after_r2scan": {"lattice_angstrom": [[12.363, -0.05, 0.203], [-0.05, 12.748, 0.158], [0.203, 0.158, 12.328]], "sites_fractional": [["O", 0.3769, 0.259, 0.6198], ["La", 0.7192, 0.3719, 0.8204], ["La", 0.0106, 0.7541, 0.0129], ["Ba", 0.8724, 0.4725, 0.6044], ["O", 0.4687, 0.0468, 0.2648], ["Ba", 0.3904, 0.1649, 0.8084], ["La", 0.451, 0.6798, 0.063], ["La", 0.0744, 0.7307, 0.5263], ["O", 0.5345, 0.3403, 0.8202], ["La", 0.4978, 0.8832, 0.7872], ["O", 0.0238, 0.6315, 0.1571], ["O", 0.1197, 0.8619, 0.1263], ["O", 0.9624, 0.6009, 0.4554], ["Ba", 0.6354, 0.6054, 0.4869], ["La", 0.7168, 0.0904, 0.724], ["O", 0.3372, 0.791, 0.1674], ["O", 0.7923, 0.421, 0.0024], ["O", 0.5316, 0.7409, 0.667], ["O", 0.2125, 0.6275, 0.6204], ["La", 0.3713, 0.7572, 0.5396], ["Ba", 0.6743, 0.0883, 0.301], ["O", 0.8691, 0.0474, 0.3463], ["O", 0.1269, 0.091, 0.623], ["La", 0.4346, 0.4111, 0.9603], ["O", 0.3923, 0.7425, 0.9005], ["O", 0.3195, 0.8684, 0.6968], ["O", 0.7036, 0.9149, 0.8047], ["La", 0.2964, 0.9576, 0.2987], ["O", 0.7769, 0.2739, 0.2309], ["O", 0.223, 0.7921, 0.4243], ["Ba", 0.0029, 0.219, 0.735], ["O", 0.6157, 0.1773, 0.4774], ["O", 0.4257, 0.8987, 0.4412], ["O", 0.6656, 0.1007, 0.09], ["O", 0.0076, 0.8157, 0.3541], ["La", 0.1077, 0.4697, 0.4476], ["La", 0.7308, 0.6073, 0.0389], ["O", 0.615, 0.7509, 0.0869], ["O", 0.4675, 0.5007, 0.6124], ["O", 0.456, 0.9777, 0.9525], ["La", 0.5316, 0.5848, 0.7595], ["La", 0.2935, 0.4276, 0.6506], ["O", 0.7173, 0.7604, 0.3862], ["O", 0.7652, 0.5553, 0.2181], ["La", 0.8649, 0.7107, 0.2939], ["Ba", 0.5531, 0.8226, 0.2943], ["La", 0.9664, 0.4835, 0.9254], ["O", 0.1468, 0.048, 0.3458], ["O", 0.4656, 0.6656, 0.3953], ["La", 0.817, 0.2079, 0.0521], ["Ba", 0.8087, 0.7581, 0.7346], ["La", 0.2386, 0.6756, 0.8095], ["O", 0.5299, 0.0503, 0.7068], ["Ba", 0.8335, 0.2286, 0.4491], ["Ba", 0.4483, 0.071, 0.5247], ["Ba", 0.1885, 0.2139, 0.4732], ["O", 0.5729, 0.5518, 0.9539], ["O", 0.2086, 0.0571, 0.8792], ["La", 0.4645, 0.1026, 0.0869], ["O", 0.955, 0.0982, 0.076], ["Ba", 0.9278, 0.4229, 0.217], ["La", 0.1569, 0.9506, 0.7395], ["La", 0.9852, 0.9756, 0.2197], ["La", 0.3906, 0.512, 0.3415], ["Ba", 0.1562, 0.1748, 0.0439], ["Ba", 0.6304, 0.4012, 0.2095], ["Ba", 0.1916, 0.5003, 0.0971], ["O", 0.8692, 0.1116, 0.6215], ["O", 0.7794, 0.1985, 0.8588], ["O", 0.7281, 0.3303, 0.6294], ["Ba", 0.9863, 0.9892, 0.5022], ["O", 0.3676, 0.2503, 0.0114], ["O", 0.1471, 0.8219, 0.8863], ["La", 0.2734, 0.9057, 0.0026], ["O", 0.0093, 0.3385, 0.3888], ["O", 0.0496, 0.3674, 0.0449], ["O", 0.8658, 0.6668, 0.9192], ["O", 0.2874, 0.4106, 0.4575], ["Ba", 0.7204, 0.919, 0.0158], ["O", 0.0037, 0.834, 0.6558], ["O", 0.8731, 0.8348, 0.1364], ["O", 0.9164, 0.4, 0.782], ["O", 0.5615, 0.4313, 0.3936], ["La", 0.553, 0.3308, 0.5589], ["O", 0.4116, 0.5032, 0.1398], ["O", 0.2053, 0.553, 0.2972], ["La", 0.163, 0.7309, 0.257], ["O", 0.1128, 0.3665, 0.6151], ["O", 0.288, 0.0397, 0.1237], ["O", 0.7155, 0.5642, 0.7087], ["O", 0.3377, 0.5073, 0.8342], ["O", 0.1153, 0.6012, 0.9322]]}, "run_times": ["r²SCAN and HSE06 on the channel's crystal in our DFT code (8 atoms): 44 s on 16 vCPUs (Intel Xeon).", "melt, quench and vibrations of the glass with PET-MAD, 6 runs (92 atoms): 1,150 to 1,596 s each on 4 vCPUs (AMD EPYC).", "r²SCAN relaxation of the glass in our DFT code, 6 runs (92 atoms): 134 to 683 s each on 16 vCPUs (AMD EPYC, Intel Xeon).", "levels of the glass in our DFT code, once with HSE06 and twice with dielectric-dependent PBE0, 6 runs (92 atoms): 277 to 799 s each on 16 vCPUs (AMD EPYC, Intel Xeon).", "melt and quench of the insulator on the channel with PET-MAD, 10 runs (212 atoms): 581 to 972 s each on 16 vCPUs (AMD EPYC, Intel Xeon).", "r²SCAN relaxation of the stack in our DFT code, 10 runs (212 atoms): 430 to 1,170 s each on 16 vCPUs (AMD EPYC, Intel Xeon)."]}